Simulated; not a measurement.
{"property": "core-level binding energies and their shifts (XPS)", "surface": "fluorinated monoclinic HfO₂(001), with 7.6 bridging F per nm²", "species": "SiMe3Cl (chlorotrimethylsilane), after a reaction on the surface. It is split into C3H9Si (bonded to the surface's O) and Cl (bonded to the surface's Hf). Within the adsorbate 1 Si–Cl bond opened.", "structure_from": "r²SCAN+rVV10 in our DFT code relaxed it, after a search with a learned potential. That search was for the whole adsorbate and met this product on the way, so other products may lie lower, and the barrier to it wasn't calculated. In that functional it lies at -1.47 eV from the clean slab and the free adsorbate.", "series": ["Core levels of the products of the adsorption of trimethylsilyl compounds, Me3SiX, on fluorinated monoclinic HfO₂(001), with 7.6 bridging F per nm², changing the group X", "Core levels of the products of the adsorption of the methylchlorosilanes on fluorinated monoclinic HfO₂(001), with 7.6 bridging F per nm², changing the number of Cl", "Core levels of the products of the adsorption of SiMe3Cl on monoclinic HfO₂(001), changing how the surface is ended"], "slab": "The slab was cut from the bulk crystal, with 4 trilayers, of which the lowest is held. Water was split on it, at places that were sought with the learned potential PET-MAD and ranked in r²SCAN+rVV10, and each OH was then replaced by F. Its back has the same ending, which is held too. Here its cell has 16 F, 56 O, 32 Hf, Si, 3 C, 9 H and Cl in all, on 1.06 nm², which makes 0.95 of the added species per nm². A form in which half of the F have changed places with O is lower by about 0.01 eV for each F. The clean face is metastable, as a rearranged form of a slab of 104 atoms lies about 0.2 eV lower in r²SCAN+rVV10.", "definition": "A binding energy is the energy that takes one electron out of that atom's core shell, with the other electrons relaxed and the nuclei held, as in the main line of an X-ray photoelectron spectrum (XPS). It counts from the clean face's vacuum level, with the substrate's own lines held where they are on the clean face, as spectra are aligned in practice. A measured spectrum counts from the sample's Fermi level, and so lies several eV lower, so it's the distances between the lines here, the substrate's included, that compare with one. A shift is this line less the other, so that a positive one is a higher binding energy. Its initial-state part is the change in the depth of the shell's Kohn–Sham level without a hole, and its final-state part is the rest, which is negative where the hole is better screened. Satellites, multiplets and vibrations are left out.", "method": "Plane-wave PAW DFT in VASP 6.6.1, in r²SCAN, HSE06 and PBEsol, all on that one structure, with a cutoff of 450 eV, real-space projectors, Gaussian smearing of 0.05 eV, the Γ point, and the Coulomb kernel cut off across the vacuum. The PAW files are F, O, Hf_sv_GW, Si_GW, C, H and Cl_GW. Each energy is the difference of two self-consistent total energies, with and without the hole (ΔSCF). The hole is spherical and has no spin, and the rest of the core is frozen. The runs have no spin. The electron leaves the slab. Our own classical correction turns the thin slab, with a hole in every cell, into a thick solid with one hole. It treats the hole as a charge in a layered dielectric (after Komsa and Pasquarello, Phys. Rev. Lett. 110, 095505, 2013), whose permittivity is the slab's own answer to a field in r²SCAN. With a hole the bands' fillings are held, with few or no empty bands, so VASP's warnings of too few bands and of their order are expected. The energy is minimised until a step gains under 3 meV, or for at most 16 steps (twice, if those still gain over 30), in PBEsol from the ground state's orbitals, and then in each other functional from the last one's. That aims at the state which grows out of the ground state, though where the hole pulls an empty level down, electrons can drift into it. Charges are Bader's, from critic2, and count the hole's own. They're only a rough guide to a shift, since a hole makes its atom's basin swell, and the border between two atoms of one element moves easily. So a species' gain of Bader electrons overstates what the hole draws from the slab, most of all where its atom is bonded to the surface. A bond here is a distance within about 0.4 Å of the sum of two covalent radii. For H that is 0.3 Å, so a line's fragment may be named without an H that bridges to the surface.", "scale": "The calculation gives only differences, so each functional is made to match one measured line of each element, which no shift depends on: Si 2p3/2 at 107.1 eV in SiH4 gas (our estimate from the 107.3 eV that Ozaki et al., 2016 give for Si 2p, which we take for the doublet's centre); Cl 2p3/2 at 207.39 eV in HCl gas (as given by Beach, 1985); C 1s at 290.84 eV in CH4 gas (as given by Wang and Chong, 2025); Hf 4f7/2 at 14.2 eV from the Fermi level in hafnium (as given by the X-Ray Data Booklet), with HSE06 made to match r²SCAN on HfCl4 gas instead; O 1s at 539.9 eV in H2O gas (as given by Ozaki et al., 2016). ", "known_errors": "Our lab check was on OH, water and small molecules on oxides, half of them on TiO₂. r²SCAN missed 14 measured shifts between two lines of one element in one sample by 0.30 eV on average, or 11% of their mean size (HSE06 by 0.31 eV and PBEsol by 0.29 eV), and by 1.1 at most, and had the right sign in 14 of the 14 of 0.2 eV or more. It missed 4 distances between lines of unlike elements by 0.34 eV on average, or 0.16% (HSE06 by 0.26 eV and PBEsol by 0.53 eV), and by 0.5 at most. That met our own marks. It had no case like this one, with such a species on this sort of substrate, so these values' errors may be larger. A transition metal's own line in a compound is less sure: r²SCAN missed 6 measured shifts of Ti, Cr, Fe and Co between gases by 0.45 eV on average, or 18% (HSE06 by 0.30 eV). The scale of Hf is set in a metallic crystal, and carries over to other materials less well. On such scales r²SCAN's binding energies of gases were off from measurements by -0.1 to +0.1 eV for Sn, -1.2 to -0.3 eV for Ti, -1.1 to -0.3 eV for Cr, +0.3 to +0.4 eV for Fe and +0.2 to +0.9 eV for Co (at most 0.3%), and no other element was tested. A distance between such a line and another element's has that error too, and shifts between like compounds should be surer. On the molecules by which we chose the PAW files, r²SCAN's shifts differed on average from those of all-electron PySCF, whose whole core relaxes, by 0.18 eV for Si (7%; 6 molecules; 0.11 eV in the final-state part alone), 0.09 eV for Cl (3%; 7 molecules; 0.03 eV in the final-state part alone), 0.05 eV for C (1%; 10 molecules; 0.03 eV in the final-state part alone), 0.04 eV for Hf (2%; 3 molecules; 0.25 eV in the final-state part alone) and 0.03 eV for O (2%; 8 molecules; 0.05 eV in the final-state part alone). In tests on a few insulators and semiconductors, a line moved by 0.03 eV on average and 0.16 at most with the holes twice as far apart, at the same coverage (21 holes, in PBEsol); by 0.03 eV on average and 0.10 at most with a thicker slab (9 holes, in PBEsol); by 0.01 eV on average and 0.08 at most with a finer k-mesh (15 holes, in PBEsol); by 0.03 eV on average and 0.13 at most with a cutoff of 600 eV and exact projectors (9 holes, in r²SCAN). Between our thin slabs of one compound, the distance of the substrate's own lines from each other varies by up to about 0.4 eV (0.7 in SrTiO₃). No shift of a surface species from a free molecule was checked against measurements, and such a one also has the error of the face's vacuum level. The lines are for this coverage, and include the field of the species in the other cells. In three PBEsol tests outside metals, a quarter of the coverage moved a line by 0.14 to 0.37 eV, or 14 to 27% of the species' change to the vacuum level. A line also depends on its structure: bonds 0.02 Å shorter moved one molecule's Hf 4f by 0.22 eV.", "substrate": {"about": "Its own lines are of a hole on one atom near the clean slab's middle, which is only 5 Å under its outermost atoms, moved by their initial-state shifts to the mean of that element's atoms there.", "binding_energy_eV": {"Hf 4f7/2": {"r²SCAN": 22.56, "HSE06": 22.59, "PBEsol": 22.15}, "O 1s": {"r²SCAN": 536.44, "HSE06": 536.48, "PBEsol": 536.52}}, "standard_deviation_of_those_atoms'_levels_in_r²SCAN_eV": {"Hf": 0.04, "O": 0.17}, "electronic_permittivity_in_the_slab's_middle_in_r²SCAN": 4.3, "change_of_the_vacuum_level_from_the_clean_face's_in_r²SCAN_eV": -0.31}, "lines": [{"line": "Si 2p3/2", "atom": "Si1", "which_is": "Si in C3H9Si, bonded to 3 C, and to O of the surface", "atoms_like_it_with_itself": 1, "bond_lengths_ang": {"C": [1.86, 1.86, 1.87], "surface O": [1.72]}, "height_over_the_clean_face's_outermost_heavy_atom_ang": 1.6, "binding_energy_eV": {"r²SCAN": 106.4, "HSE06": 106.46, "PBEsol": 106.33}, "shifts": [{"from": "free SiMe3Cl's Si bonded to 3 C and Cl", "eV": {"r²SCAN": -0.52, "HSE06": -0.49, "PBEsol": -0.56}, "initial-state_part_in_r²SCAN_eV": 0.48, "final-state_part_in_r²SCAN_eV": -1.0}], "in_r²SCAN": {"bader_charge_without_and_with_the_hole_e": [2.88, 2.09], "species'_gain_of_bader_electrons_with_the_hole": 0.25, "correction_for_the_hole's_images_already_included_eV": 3.42}}, {"line": "Cl 2p3/2", "atom": "Cl2", "which_is": "Cl, bonded to Hf of the surface", "atoms_like_it_with_itself": 1, "bond_lengths_ang": {"surface Hf": [2.42]}, "height_over_the_clean_face's_outermost_heavy_atom_ang": 1.2, "binding_energy_eV": {"r²SCAN": 203.62, "HSE06": 203.64, "PBEsol": 203.66}, "shifts": [{"from": "free SiMe3Cl's Cl bonded to Si", "eV": {"r²SCAN": -1.7, "HSE06": -1.66, "PBEsol": -1.66}, "initial-state_part_in_r²SCAN_eV": -0.21, "final-state_part_in_r²SCAN_eV": -1.49}], "in_r²SCAN": {"bader_charge_without_and_with_the_hole_e": [-0.65, 0.07], "species'_gain_of_bader_electrons_with_the_hole": 0.23, "correction_for_the_hole's_images_already_included_eV": 3.24}}, {"line": "C 1s", "atom": "C3", "which_is": "C in C3H9Si, bonded to 3 H and Si", "atoms_like_it_with_itself": 2, "bond_lengths_ang": {"H": [1.09, 1.09, 1.09], "Si": [1.86]}, "height_over_the_clean_face's_outermost_heavy_atom_ang": 2.5, "binding_energy_eV": {"r²SCAN": 289.3, "HSE06": 289.35, "PBEsol": 289.34}, "shifts": [{"from": "free SiMe3Cl's C bonded to 3 H and Si", "eV": {"r²SCAN": -0.84, "HSE06": -0.81, "PBEsol": -0.86}, "initial-state_part_in_r²SCAN_eV": 0.16, "final-state_part_in_r²SCAN_eV": -1.0}], "in_r²SCAN": {"bader_charge_without_and_with_the_hole_e": [-0.8, -1.42], "species'_gain_of_bader_electrons_with_the_hole": 0.12, "correction_for_the_hole's_images_already_included_eV": 3.54}}, {"line": "C 1s", "atom": "C4", "which_is": "C in C3H9Si, bonded to 3 H and Si", "atoms_like_it_with_itself": 1, "bond_lengths_ang": {"H": [1.09, 1.09, 1.1], "Si": [1.87]}, "height_over_the_clean_face's_outermost_heavy_atom_ang": 1.5, "binding_energy_eV": {"r²SCAN": 289.65, "HSE06": 289.71, "PBEsol": 289.66}, "shifts": [{"from": "free SiMe3Cl's C bonded to 3 H and Si", "eV": {"r²SCAN": -0.49, "HSE06": -0.46, "PBEsol": -0.54}, "initial-state_part_in_r²SCAN_eV": 0.75, "final-state_part_in_r²SCAN_eV": -1.24}], "in_r²SCAN": {"bader_charge_without_and_with_the_hole_e": [-0.72, -1.4], "species'_gain_of_bader_electrons_with_the_hole": 0.12, "correction_for_the_hole's_images_already_included_eV": 3.36}}, {"line": "Hf 4f7/2", "atom": "Hf5", "which_is": "surface Hf bonded to 4 O and 2 F, and to Cl of the species", "atoms_like_it_with_itself": 1, "bond_lengths_ang": {"O": [2.04, 2.12, 2.23, 2.31], "F": [2.09, 2.1], "species Cl": [2.42]}, "height_over_the_clean_face's_outermost_heavy_atom_ang": -0.9, "binding_energy_eV": {"r²SCAN": 23.06, "HSE06": 23.12, "PBEsol": 22.6}, "shifts": [{"from": "the substrate's own line", "eV": {"r²SCAN": 0.5, "HSE06": 0.54, "PBEsol": 0.45}, "initial-state_part_in_r²SCAN_eV": 0.34, "final-state_part_in_r²SCAN_eV": 0.16}], "in_r²SCAN": {"bader_charge_without_and_with_the_hole_e": [2.67, 2.79], "correction_for_the_hole's_images_already_included_eV": 3.05}}, {"line": "O 1s", "atom": "O6", "which_is": "surface O bonded to 2 Hf, and to Si of the species", "atoms_like_it_with_itself": 1, "bond_lengths_ang": {"Hf": [2.12, 2.12], "species Si": [1.72]}, "height_over_the_clean_face's_outermost_heavy_atom_ang": 0.0, "binding_energy_eV": {"r²SCAN": 537.05, "HSE06": 537.07, "PBEsol": 537.07}, "shifts": [{"from": "the substrate's own line", "eV": {"r²SCAN": 0.61, "HSE06": 0.59, "PBEsol": 0.55}, "initial-state_part_in_r²SCAN_eV": 0.12, "final-state_part_in_r²SCAN_eV": 0.49}], "in_r²SCAN": {"bader_charge_without_and_with_the_hole_e": [-1.46, -0.87], "correction_for_the_hole's_images_already_included_eV": 3.16}}], "agreement_of_the_functionals": {"shifts_whose_sign_they_agree_on": 6, "shifts_whose_sign_they_disagree_on": 0, "their_mean_span": "0.06 eV, or 8% of the shifts' mean size"}, "clean_face's_top_atoms'_binding_energies_in_r²SCAN_eV": ["Hf bonded to 4 O and 2 F, 1.1 Å deep: 22.73", "O bonded to 2 Hf, 0.2 Å deep: 535.68", "Hf bonded to 5 O and 2 F, 1.4 Å deep: 22.87", "O bonded to 3 Hf, 1.7 Å deep: 536.38", "O bonded to 4 Hf, 2.5 Å deep: 536.84"], "structure": {"about": "In Å, with z along the outward normal. The atoms with lines are numbered, and the rest of the species and the slab's nearest atoms follow.", "cell_ang": [[10.179, 0.0, 0.0], [0.0, 10.368, 0.0], [0.0, 0.0, 24.0]], "atoms": ["Si1 0.00 0.00 0.00", "Cl2 3.22 -0.34 -0.38", "C3 0.55 1.52 0.91", "C4 -1.86 0.07 -0.12", "Hf5 2.19 -1.00 -2.47", "O6 0.54 0.03 -1.63", "C 0.34 -1.56 0.95", "H -0.06 -1.38 1.96", "H -0.19 -2.41 0.53", "H 1.40 -1.81 1.05", "H -2.28 0.28 0.88", "H -2.28 0.84 -0.76", "H -2.29 -0.92 -0.35", "H 1.63 1.66 0.87", "H 0.07 2.42 0.54", "H 0.27 1.40 1.96", "O 3.41 0.36 -3.37", "F 1.14 -2.56 -1.56", "F 3.79 -2.36 -2.37", "Hf 0.01 1.49 -3.08", "O 1.61 -2.52 -4.00", "O 1.06 0.01 -4.22", "O -4.29 0.08 -1.86", "Hf -2.98 -1.04 -2.71", "F 1.18 2.55 -1.69", "F -1.29 -2.29 -2.25", "F -3.92 2.64 -1.60", "F -3.95 -2.53 -1.60", "O -1.67 0.38 -3.36", "F -1.30 2.92 -2.21", "Hf 0.10 -3.73 -2.98", "Hf 2.68 1.08 -5.24"]}, "run_times": ["the ground state of a slab in VASP, in PBEsol and then r²SCAN and then HSE06, with its answer to a field (118 atoms): 2,163 s on 16 vCPUs (AMD EPYC).", "a core hole of a slab in VASP, in PBEsol and then r²SCAN and then HSE06, 6 runs (118 atoms): 1,217 to 3,796 s each on 16 vCPUs (AMD EPYC, Intel Xeon)."]}